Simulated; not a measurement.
{"formula": "H4B2O4", "space_group": "P2_1/c", "property": "relaxed structure and ground state", "method": {"name": "LAK", "program": "VASP 6.6.1", "in_general": "The crystal is relaxed with density functional theory in VASP, a plane-wave PAW code, using LAK, a meta-GGA functional, with spin. DFT starts from a learned potential's guess (PET-MAD or PET-OMat) where that lies near the starting structure, and from the starting structure too where the guess goes far. A few collinear magnetic orders are tried wherever a moment survives, and the relaxation keeps the starting symmetry unless such an order lowers it. All this is at 0 K, for perfectly ordered crystals, without zero-point energy, spin–orbit coupling, a Hubbard U or long-range dispersion forces. VASP gives the energies, forces and stresses, and our own optimiser moves the atoms and the cell, with the stress corrected for the finite cutoff."}, "notes": ["Its formula, as written here, counts as 2 formula units."], "values": {"volume_Å3_per_atom": 8.72, "density_g_per_cm3": 1.71, "formation_energy_eV_per_atom": -1.437, "band_gap_eV": 5.31, "least_direct_gap_eV": 5.32, "magnetic_order": "none"}, "structure": {"cell": {"a": 7.319, "b": 7.677, "c": 6.783, "beta": 113.84}, "sites": [["H", "4e", 0.0654, 0.204, 0.0572], ["H", "4e", 0.2094, 0.5628, 0.7002], ["H", "4e", 0.3271, 0.6178, 0.3454], ["H", "4e", 0.3818, 0.1635, 0.8849], ["B", "4e", 0.0784, 0.5764, 0.0859], ["B", "4e", 0.4257, 0.0823, 0.4227], ["O", "4e", 0.0528, 0.7466, 0.5634], ["O", "4e", 0.251, 0.057, 0.244], ["O", "4e", 0.2457, 0.5217, 0.258], ["O", "4e", 0.4792, 0.2479, 0.9783]], "relaxed_in": "LAK", "starting_structure": "a measured one from the Crystallography Open Database", "before_relaxation": {"space_group": "P2_1/c", "cell": {"a": 7.409, "b": 7.666, "c": 7.042, "beta": 116.04}, "sites": [["H", "4e", 0.048, 0.211, 0.042], ["H", "4e", 0.208, 0.546, 0.708], ["H", "4e", 0.328, 0.605, 0.334], ["H", "4e", 0.392, 0.176, 0.901], ["B", "4e", 0.08, 0.5763, 0.0839], ["B", "4e", 0.4235, 0.0816, 0.4243], ["O", "4e", 0.0537, 0.7468, 0.5591], ["O", "4e", 0.2462, 0.0551, 0.2479], ["O", "4e", 0.2498, 0.5226, 0.2543], ["O", "4e", 0.4758, 0.2485, 0.9797]]}}, "measured": ["Measured at an unlisted temperature: a = 7.409 Å, b = 7.666 Å, c = 7.042 Å and β = 116.04° (Baber et al., New Journal of Chemistry, 2003; COD 7050579). The relaxed volume is 3.0% smaller. In the measured cell, the relaxed fractional coordinates put every atom but H within 0.06 Å of its measured place, and every H within 0.15 Å. A measured place of H is often rough, above all where it was found with X-rays, which hardly see H and put it too near the atom that it is bonded to."], "notes_on_the_results": {"notes": ["Relaxed H₄B₂O₄ (its formula unit is taken as H₂BO₂): space group P2_1/c, 40 atoms in the primitive cell, 8.72 Å³ per atom, 1.71 g/cm³", "Neighbours: H1, H2 and H3 have 1 O at 0.98 Å, and face 1 O at 1.75 to 1.83 Å (O–H···O 160 to 165°). H4 has 1 O at 0.98 Å, and faces 1 O at 1.75 Å (O–H···O 167°). B1 and B2 have 2 O at 1.37 Å (116° apart) and 1 B at 1.72 Å. O1, O2, O3 and O4 have 1 H at 0.98 Å and 1 B at 1.37 Å.", "The strongest bonds, judged by their lengths, form separate H₄B₂O₄ groups, and the shortest contact between those is H–O at 1.75 Å. Between atoms other than H it is O–O at 2.71 Å.", "DFT ends in this structure both from the starting structure and from a learned potential's guess.", "Formation energy: −1.437 eV per atom, from H₂ molecules, α-rhombohedral B (space group R-3m) and O₂ molecules.", "Magnetism: no moments survive from a start with parallel spins.", "Band gap (LAK): 5.31 eV, indirect, from a point near k = (0.17, 0, −0.38) to Γ. The least direct gap is 5.32 eV, at Γ. Here k is in the reciprocal axes of the conventional cell."]}, "run_times": {"this_calculation": ["The learned potential PET-MAD, first guess at the structure, which DFT may not use (40 atoms): 18 s on 4 vCPUs (AMD EPYC).", "VASP, LAK single point, 2 runs (40 atoms, 16 k-points, spin-polarised, light settings): 11 to 12 min each on 4 vCPUs (AMD EPYC).", "The learned potential PET-OMat, finite-difference Hessian to precondition DFT's relaxation, 3 runs (40 atoms): 15 to 24 s each on 4 vCPUs, summing to 63 s.", "VASP, LAK relaxation, 3 runs (40 atoms): from 6.8 min (60 k-points, 3 steps) to 14 min (8 k-points, 11 steps) on 16 vCPUs (AMD EPYC), summing to 34 min.", "VASP, LAK single point with band energies (40 atoms, 36 k-points, bands at 104 k-points): 13 min on 16 vCPUs (AMD EPYC).", "Together these used 14 vCPU-hours."]}}